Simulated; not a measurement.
{"formula": "Cu2ZnSiTe4", "space_group": "I-42m", "property": "thermal expansion", "method": {"name": "the quasi-harmonic approximation to first order (Grüneisen's relation), by finite displacements in r²SCAN+rVV10", "program": "The DFT code for the forces and stresses, with our own scripts for the phonons and their sums", "known_error": "In our test of r²SCAN on 31 insulators without moments, mostly simple and all bonded in three dimensions, the mean coefficient near 300 K was typically 9% from the measured one, and nine in ten were within 20%, while the seven whose axes were compared, all uniaxial, were typically 1 × 10⁻⁶/K off along an axis and 4 at worst, which a crystal that expands more may exceed."}, "notes": ["The phonons are frozen waves at 3 special wavevectors, in supercells of up to 32 atoms, with the crystal pulled and pushed by up to 0.8%.", "The modes and the stiffness are kept as at 0 K, so above 300 K a real crystal's coefficient usually rises further than these do.", "The full quasi-harmonic approximation, which lets the crystal soften as it swells, tends to overshoot in insulators. Here the full approximation takes each frequency as a straight line in the strain. In our test on seven cubic crystals, a fifth to a third of its rise over the first-order value came from that simplification.", "The listed modes are at the volume of 0 K, and their Grüneisen parameters are for pressure from all sides. A single mode's is less sure than a group's, above all at a low frequency.", "Left out are defects, melting and other changes of phase, and any anharmonicity beyond the modes' shift with strain.", "A mean coefficient is over the directions, and at one temperature unless a range is named. The bulk moduli are Reuss's bound. Those at 0 and 300 K are the static lattice's at those temperatures' volumes, so they have only the softening that comes from swelling. The modes are grouped by frequency, and their Grüneisen parameters are weighted by heat capacity. Those, the thermal pressures and any compliances are at the volume of 0 K with zero-point motion, and the mean coefficient is the thermal pressure over three times the modulus there.", "Wavevectors q are in the reciprocal axes of the conventional cell.", "The values leave out spin–orbit coupling.", "The remaining notes are on the crystal's structure and ground state.", "r²SCAN+rVV10 puts Cu's and Ag's filled d levels too high, so such a compound's gap is typically 0.6 to 1.1 eV too narrow, and can close.", "With spin–orbit coupling a gap in r²SCAN+rVV10 is usually too narrow, so it needn't be nearer the real one than the gap without."], "structure": {"cell": {"a": 5.947, "c": 11.842}, "sites": [["Cu", "4d", 0, 0.5, 0.25], ["Zn", "2a", 0, 0, 0], ["Si", "2b", 0, 0, 0.5], ["Te", "8i", 0.2422, 0.2422, 0.3703]], "relaxed_in": "r²SCAN+rVV10", "starting_structure": "a calculated one from the Materials Project"}, "values": {"mean_linear_expansion_at_300_K_1e-6_per_K": 9.1, "expansion_by_axis_at_300_K_1e-6_per_K": {"a": 8.4, "b": 8.4, "c": 10.5}, "thermal_pressure_by_axis_at_300_K_MPa_per_K": {"a": 1.6, "b": 1.6, "c": 1.7}, "compliances_at_0_K_per_TPa": {"S11 + S12": 13.5, "S13": -7.81, "S33": 21.2}, "mean_linear_expansion_by_temperature_1e-6_per_K": {"100 K": 5.4, "200 K": 8.3, "300 K": 9.1, "400 K": 9.4, "500 K": 9.5, "700 K": 9.7, "1000 K": 9.7, "1300 K": 9.8}, "mean_linear_expansion_from_300_to_1000_K_1e-6_per_K": 9.6, "fully_quasi_harmonic_expansion_at_300_K_1e-6_per_K": 9.6, "mean_gruneisen_parameter_at_300_K": 1.07, "mean_frequency_by_third_of_the_modes_cm-1": {"lowest": 61, "middle": 144, "highest": 239}, "gruneisen_parameter_by_third_of_the_modes": {"lowest": -0.3, "middle": 1.8, "highest": 1.9}, "part_of_mean_expansion_by_third_of_the_modes_1e-6_per_K": {"lowest": -0.9, "middle": 5.0, "highest": 4.9}, "thermal_pressure_at_300_K_MPa_per_K": 1.6, "zero_point_swelling_percent_of_volume": 0.42, "volume_at_300_K_Å3_per_atom": 26.43, "density_at_300_K_g_per_cm3": 5.74, "static_bulk_modulus_GPa": 60, "bulk_modulus_at_0_K_GPa": 59, "bulk_modulus_at_300_K_GPa": 57, "heat_capacity_at_constant_pressure_at_300_K_J_per_K_mol_atoms": 23.8, "specific_heat_at_300_K_J_per_g_K": 0.261, "calculated_wavevectors": [{"at": "q = (1/4, 1/4, 1/2)", "percent_of_zone": 50.0, "modes_as_cm-1_and_gruneisen_parameter": [[36, -0.7], [38, -0.6], [53, -1.0], [59, -0.7], [59, -0.7], [76, 0.1], [78, 0.2], [85, 0.3], [99, 1.2], [125, 1.5], [132, 1.6], [136, 1.4], [161, 2.2], [162, 2.1], [164, 2.2], [175, 2.33], [177, 2.04], [180, 2.08], [182, 2.34], [183, 2.27], [185, 2.26], [328, 1.19], [332, 1.18], [347, 1.17]]}, {"at": "q = (1/4, 1/4, 0)", "percent_of_zone": 25.0, "modes_as_cm-1_and_gruneisen_parameter": [[32, -0.4], [47, 0.3], [55, -1.0], [60, -0.6], [63, -0.2], [73, 1.1], [74, 0.1], [83, 0.3], [89, 0.3], [129, 1.3], [134, 1.4], [143, 1.4], [155, 2.2], [162, 2.2], [162, 2.3], [173, 2.36], [178, 2.06], [182, 2.36], [182, 2.01], [184, 2.25], [187, 2.23], [328, 1.19], [329, 1.2], [344, 1.18]]}, {"at": "q = (1/4, 1/4, 1)", "percent_of_zone": 25.0, "modes_as_cm-1_and_gruneisen_parameter": [[43, -1.1], [51, -0.7], [52, 0.0], [59, -0.5], [60, 0.0], [73, -0.1], [74, -0.1], [77, -0.2], [114, 1.4], [117, 1.3], [130, 1.7], [132, 1.4], [163, 2.1], [164, 2.1], [166, 2.3], [174, 2.04], [178, 2.19], [179, 2.22], [182, 2.37], [183, 2.31], [183, 2.21], [328, 1.2], [335, 1.15], [347, 1.18]]}]}, "measured": ["Measured: density 5.77 g/cm³ (stannite, 300 K, X-ray)."], "ground_state": {"method": "r²SCAN+rVV10", "program": "dft", "energy_above_hull_meV_per_atom": 11, "magnetic_order": "none"}, "notes_on_the_results": {"notes": ["As a check, a set that samples the zone more coarsely (3 special wavevectors, in supercells of up to 16 atoms) gives a mean coefficient of 9.0 × 10⁻⁶/K and a mean Grüneisen parameter of 1.06, both at 300 K. Along an axis the two sets' coefficients differ by up to 0.2 × 10⁻⁶/K. Both sets were chosen by the learned potentials PET-OMAD and PET-MAD, which give 10.3 and 8.8 × 10⁻⁶/K for the mean coefficient at 300 K, on structures that the potentials relaxed and DFT didn't.", "In the coarser set of wavevectors, the Grüneisen parameters of the groups of modes differ by up to 0.09, and their mean frequencies by up to 2%.", "Modes with a negative Grüneisen parameter cancel 11% of what the rest adds to the mean coefficient. In the coarser set that share is 13%.", "In DFT the crystal has no imaginary mode at the wavevectors that were calculated for these numbers, near the volume that zero-point motion gives it. It is stable throughout the zone in the learned potentials PET-OMAD, PET-MAD and PET-OMat, on structures that the potentials relaxed and DFT didn't.", "A separate calculation of its harmonic spectrum, by frozen waves, found no imaginary mode at its own wavevectors."]}, "run_times": {"this_property": ["The learned potential PET-OMAD, relaxation, and quasi-harmonic phonons in supercells (8-atom unit cell): 73 s on 4 vCPUs (Intel Xeon).", "The learned potential PET-MAD, relaxation, and quasi-harmonic phonons in supercells (8-atom unit cell): 1.9 min on 4 vCPUs (Intel Xeon).", "The learned potential PET-OMat, relaxation, and quasi-harmonic phonons in supercells (8-atom unit cell): 2.2 min on 4 vCPUs (AMD EPYC).", "r²SCAN+rVV10 single point, 14 runs (8 atoms, 245 k-points): 13 to 37 s each on 4 vCPUs, summing to 4.7 min.", "r²SCAN+rVV10 single point, 208 runs: from 27 s (16 atoms, 140 k-points) to 1.7 min (32 atoms, 80 k-points) on 16 vCPUs, summing to 3.3 h.", "Together these used 54 vCPU-hours."]}}